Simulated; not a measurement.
{"formula": "Cu2AgGa", "space_group": "Pmmn", "property": "plasma frequency and Fermi velocity", "method": {"name": "r²SCAN", "program": "The DFT code and BoltzTraP2 26.3.1", "known_error": "In our tests on 28 metals, its plasma frequencies missed the measured ones by 13% in the median and were mostly too high, most of all in the magnets Fe and FeSn, at 1.7 and 2.6 times the measured."}, "notes": ["BoltzTraP2 interpolated the bands from 2070 irreducible k-points. The sums over the Fermi surface are at 300 K, without spin–orbit coupling. The plasma frequency is Drude's, unscreened. All electrons are taken to have one mean free path λ, which isn't calculated. Correlations that make electrons heavier are left out."], "structure": {"origin_choice": 2, "cell": {"a": 4.248, "b": 5.427, "c": 4.794}, "sites": [["Cu", "4e", 0.25, 0.0084, 0.1533], ["Ag", "2a", 0.25, 0.25, 0.6494], ["Ga", "2b", 0.25, 0.75, 0.7099]], "relaxed_in": "r²SCAN", "starting_structure": "a calculated one from the Open Quantum Materials Database"}, "values": {"plasma_frequency_eV": 7.71, "rms_fermi_velocity_1e5_m_per_s": 10.2, "resistivity_times_mean_free_path_1e-16_ohm_m2": 8.81, "lowest_plasma_frequency_eV": 6.8, "highest_plasma_frequency_eV": 8.75, "resistivity_times_mean_free_path_along_best_axis_1e-16_ohm_m2": 7.32, "resistivity_times_mean_free_path_along_worst_axis_1e-16_ohm_m2": 10.7}, "ground_state": {"method": "r²SCAN", "program": "dft", "energy_above_hull_meV_per_atom": 85, "magnetic_order": "none"}, "notes_on_the_results": {"notes": ["The plasma frequency is 8.75 eV along a, 7.44 along b and 6.80 along c, with a root mean square of 7.71. On their own k-mesh, these sums have 0.30 states per eV and atom at the Fermi level.", "The resistivity times λ is 7.32 × 10⁻¹⁶ Ω m² along a, 9.03 along b and 10.7 along c, with a harmonic mean of 8.81."]}, "run_times": {"this_property": ["r²SCAN single point with band energies (8 atoms, 420 k-points, bands at 128 k-points): 19 s on 4 vCPUs (Intel Xeon).", "r²SCAN single point with band energies, 7 runs (8 atoms, 420 k-points): from 8 s (bands at 305 k-points) to 28 s (bands at 320 k-points) on 16 vCPUs, summing to 1.8 min.", "BoltzTraP2, band interpolation and Boltzmann transport, 4 runs (8 atoms, 4 bands): from 12 s (777 irreducible k-points) to 26 s (2,070 irreducible k-points) on 4 vCPUs (Intel Xeon), summing to 67 s.", "Together these used 34 vCPU-minutes."]}}